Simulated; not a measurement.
{"formula": "SrCaY2", "space_group": "P4mm", "property": "orbital make-up of the electronic states", "method": {"name": "r²SCAN, with Löwdin's projections of the states", "program": "our DFT code", "known_error": "In our tests on 61 crystals, our DFT code and VASP agreed within 0.05 eV on a centre and 1 point on a share nine times in ten, but another choice of orbitals often changes a share by 10 to 60% of itself, and typically moves a centre by 0.1 eV, or by 0.3 for an early metal's d and 0.7 for a metal's p."}, "notes": ["Our DFT code projects the states on free atoms' orbitals, made orthogonal by Löwdin's method, and our own script averages over energy, so counts and shares are approximate.", "A shell's centre is the mean energy of the middle 80% of its filled states, over all its element's atoms, and its marks are the means around their 10% and 90% points. Its count includes its share of the bonds, so a formally empty shell has one too.", "Energies are from the Fermi level, and states are counted down to −17 eV. A shell may have gaps between its marks, so its centre is a mean and needn't be a level. Weight in a distant band can pull a mark far out, and the centre too.", "Densities of states are of both spins, and are converged to about 5%, except beside narrow peaks and in dips. Those at the Fermi level are averaged over about 0.1 eV, so beside a steep edge they take in its tail.", "The rest of the states lies in shells that aren't named, such as most elements' outer s, or in no orbital, as between the atoms. Most metals' empty p shells aren't projected on, so their neighbours' counts and shares take in part of that weight.", "The empty d shells of Sr and Ca are projected on for the shares, and not for the counts.", "The d shells of Sr, Ca and Y are wide enough to take in part of the neighbours' states, so their weight in the filled states and at the Fermi level can be too high.", "The remaining notes are on the crystal's structure and ground state.", "r²SCAN can give a metal moments that are too large, or that the real one lacks, and can choose the wrong order."], "structure": {"cell": {"a": 3.858, "c": 10.893}, "sites": [["Sr", "1a", 0, 0, 0], ["Ca", "1b", 0.5, 0.5, 0.2961], ["Y", "1a", 0, 0, 0.5306], ["Y", "1b", 0.5, 0.5, 0.7305]], "relaxed_in": "r²SCAN", "starting_structure": "a calculated one from the Alexandria database"}, "values": {"filled_shells": {"Y 4d": {"electrons_per_atom": 2.1, "centre_eV": -0.72, "lower_mark_eV": -1.7, "upper_mark_eV": -0.2}}, "states_at_the_fermi_level_per_eV_per_atom": 0.82, "mean_states_per_eV_per_atom_in_ranges_from_the_fermi_level": {"−1.5 to 0 eV": 1.08, "−0.3 to 0 eV": 1.31, "0 to 0.3 eV": 0.61, "0 to 1.5 eV": 1.51}, "shares_at_the_fermi_level_percent": {"Y 4d": 54, "Sr 4d": 15, "Ca 3d": 14, "the rest": 16}, "states_at_the_fermi_level_per_eV_per_atom_of_its_element": {"Sr 4d": 0.5, "Ca 3d": 0.47, "Y 4d": 0.88}}, "ground_state": {"method": "r²SCAN", "program": "our DFT code", "energy_above_hull_meV_per_atom": 104, "magnetic_order": "ferromagnetic"}, "notes_on_the_results": {"notes": ["Within 1.5 eV of the Fermi level the density of states, per eV and atom and averaged over about 0.1 eV, is highest (2.22) at +1.00 eV. Within 1.5 eV of the Fermi level it is lowest (0.55) at +0.15 eV."]}, "run_times": {"this_property": ["Our DFT code, r²SCAN single point with density of states, 4 runs (4 atoms, 324 k-points, 1,734-point k-mesh for the density of states, spin-polarised): 39 to 49 s each on 16 vCPUs, summing to 2.9 min.", "Of these, the runs added for the analysis of the shells (methods run: r²SCAN) used 21 vCPU-minutes.", "Of these, the runs added for the analysis of the Fermi level (methods run: r²SCAN) used 25 vCPU-minutes.", "A calculation may also rest on runs that weren't added for it."]}}